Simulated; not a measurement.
{"formula": "Ba5PtSe4", "space_group": "I4/mmm", "property": "spin–orbit splittings at the band edges", "method": {"name": "r²SCAN with spin–orbit coupling", "program": "dft", "known_error": "In our tests on 11 semiconductors with no atom heavier than tellurium, r²SCAN's split-off energies were typically 5% under the measured ones (in Carrier and Wei, arXiv:cond-mat/0403409), while its gaps are usually too narrow, and its spin splittings have had only one test against measurement (Sakano et al., arXiv:1205.3005)."}, "notes": ["The bands, and so the gap, were made self-consistent with spin–orbit coupling, with no atom moved.", "The crystal has an inversion, which with time reversal keeps every level twofold, so no band's spins are split.", "Coordinates of k are in the reciprocal axes of the conventional cell.", "The remaining notes are on the crystal's structure and ground state.", "The gap in r²SCAN+rVV10 is typically 20 to 30% too narrow, by our tests.", "With spin–orbit coupling a gap in r²SCAN+rVV10 is usually too narrow, so it needn't be nearer the real one than the gap without."], "values": {"r²SCAN_gap_without_the_coupling_eV": 1.7, "r²SCAN_gap_with_the_coupling_eV": 1.43, "valence_top_at": "zone-boundary point k = (0.5, 0, 0.5)", "conduction_bottom_at": "zone-boundary point k = (0.5, 0, 0.5)", "valence_spin_splitting_meV": 0, "valence_spin_splitting_coefficient_α_eV_Å": 0, "conduction_spin_splitting_meV": 0, "conduction_spin_splitting_coefficient_α_eV_Å": 0}, "structure": {"cell": {"a": 4.64, "c": 32.767}, "sites": [["Ba", "2a", 0, 0, 0], ["Ba", "4e", 0, 0, 0.1997], ["Ba", "4e", 0, 0, 0.4022], ["Pt", "2b", 0, 0, 0.5], ["Se", "4e", 0, 0, 0.0994], ["Se", "4e", 0, 0, 0.3009]], "relaxed_in": "r²SCAN+rVV10", "starting_structure": "a calculated one from the Alexandria database"}, "ground_state": {"method": "r²SCAN+rVV10", "program": "dft", "energy_above_hull_meV_per_atom": 42, "magnetic_order": "none"}, "notes_on_the_results": {"notes": ["Without the coupling, neither edge is a threefold level that lies clear of the other bands, so no split-off energy is given."]}, "run_times": {"this_property": ["r²SCAN single point, 2 runs (10 atoms): 8 s (25 k-points) and 24 s (128 k-points) on 4 vCPUs (AMD EPYC).", "r²SCAN single point with band energies, 2 runs (10 atoms, 25 k-points): 18 s (bands at 26 k-points) and 28 s (bands at 50 k-points) on 4 vCPUs (AMD EPYC).", "r²SCAN+SOC single point with band energies (10 atoms, 25 k-points, with a search for the band edges over many further k-points): 15 s on 16 vCPUs (AMD EPYC).", "Together these used 9.2 vCPU-minutes."]}}